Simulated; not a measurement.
{"formula": "Ba4PtTi2O10", "space_group": "Cmce", "property": "point defect", "of": {"defect": "O vacancy", "site": ["O", "8f", 0, 0.2302, 0.351]}, "method": {"name": "HSE06 supercell at one k-point, with the atoms held where r²SCAN left them after a search in PBEsol, and corrected for its size", "program": "VASP 6.6.1, with our DFT code for the band gap and the permittivities, and pydefect 0.10.1 for the correction", "known_error": "Seven anion vacancies' levels were 0.5 eV from measured ones on average."}, "notes": ["The remaining notes are on the crystal's structure and ground state.", "In our tests on compounds of Rh, Ir, Pd, Pt or Au with oxygen or a halogen, the gap in r²SCAN was typically 30 to 50% narrower than HSE06's, which may itself be too wide.", "With spin–orbit coupling a gap in r²SCAN is usually too narrow, so it needn't be nearer the real one than the gap without."], "caution": "Some of these results are doubtful; see the notes after them.", "structure": {"cell": {"a": 5.786, "b": 13.403, "c": 13.134}, "sites": [["Ba", "8f", 0, 0.0306, 0.3593], ["Ba", "8f", 0, 0.2346, 0.1049], ["Pt", "4a", 0, 0, 0], ["Ti", "8f", 0, 0.1368, 0.8444], ["O", "8e", 0.25, 0.3767, 0.25], ["O", "8f", 0, 0.0352, 0.151], ["O", "8f", 0, 0.2302, 0.351], ["O", "16g", 0.2251, 0.1095, 0.9615]], "relaxed_in": "r²SCAN", "starting_structure": "a calculated one from the Materials Project"}, "values": {"host_band_gap_eV": 3.71, "stable_charges": [2, 1, 0], "further_charges_may_be_stable": true, "transition_levels": [{"charges": "+2/+1", "above_valence_band_eV": 2.27, "below_conduction_band_eV": 1.44}, {"charges": "+1/0", "above_valence_band_eV": 2.33, "below_conduction_band_eV": 1.37}]}, "ground_state": {"method": "r²SCAN", "program": "our DFT code", "energy_above_hull_meV_per_atom": 0, "magnetic_order": "none"}, "notes_on_the_results": {"notes": ["Charges from +2 to 0 were calculated, in a supercell of 102 atoms whose images lie 11.0 Å apart. There, at one mean-value k-point, away from Γ, VASP relaxed seven defect structures with PBEsol, and then, with r²SCAN, the best at each charge that the defect held. A relaxation stops, often at its first step in the second functional, once it is predicted to gain under 4 meV more in the first or 8 meV in the second, and that gain is counted. One that runs out of steps may have up to 50 meV left. The size correction (after Kumagai and Oba) uses a static permittivity of 17 to 35 by axis. Of three sites it is on the one that is lowest at a charge of +2, by 0.27 and 0.92 eV in PBEsol. Its other charges were started only there, and on another site its levels may differ. Of the four sites that O has, only three were calculated.", "VASP then ran HSE06 on three of the defect's structures and on the perfect cell, with the atoms held. Those are the states that were stable in r²SCAN or might become so, and the hybrid hasn't tested any other charge. The valence-band top is the perfect cell's highest level, moved by r²SCAN's step from its k-point to the true top, and the gap of 3.7 eV is HSE06's by our DFT code. These values leave out spin–orbit coupling, which narrows the ground state's gap by 0.11 eV.", "As the Fermi level rises through the gap, the defect's charge goes from +2 to +1, then 0. (+2/+1) lies 2.27 eV above the valence-band top and 1.44 eV below the conduction-band bottom. (+1/0) lies 2.33 eV above the valence-band top and 1.37 eV below the conduction-band bottom. No negative state was found to be stable in the gap.", "Counting from the valence-band top, the study from r²SCAN's energies, in the same gap, has (+2/+1) at 2.30 eV; (+1/0) at 2.36 eV.", "At a charge of +2, its nearest Ti (at first 1.78 Å away) moves about 0.35 Å outwards. At a charge of +1, with one unpaired electron and 80% of the atoms' spin on one Pt and one O, its nearest Ti (at first 1.78 Å away) moves about 0.45 Å outwards. At a charge of 0, its nearest Ti (at first 1.78 Å away) moves about 0.6 Å outwards.", "At a charge of +2, HSE06 leaves a force of 0.8 eV/Å, net of any in the perfect cell, on an atom, so that state might gain up to some tenths of an eV by relaxing.", "No run was made at a negative charge, since the search stops where PBEsol shows no level of the defect's own for more electrons, so such a state isn't ruled out.", "The charge +1 is stable by only 0.03 eV, which is within this method's error, so it may not be stable at all. In such a compound of Pt and Ti, HSE06's gap may be too wide as well as too narrow, and the levels' depths err with it.", "The remaining notes are on the crystal's structure and ground state.", "The ground state's band edges weren't searched for again with spin–orbit coupling, so its gap with that may be too wide."]}, "run_times": {"this_property": ["Our DFT code, HSE06 single point with band energies (34 atoms, 24 k-points, bands at 1 k-point): 3.3 min on 32 vCPUs (AMD EPYC).", "Our DFT code, r²SCAN single point with band energies (34 atoms, 75 k-points, bands at 4 k-points): 15 s on 16 vCPUs (AMD EPYC).", "Our DFT code, r²SCAN DFPT Γ-point phonons, permittivity and Born charges with their ground state (34 atoms, 30 k-points, further k-points of its own for the field's response): 3.3 min on 16 vCPUs (AMD EPYC).", "pydefect, finite-size charge corrections, 10 runs: 3 to 4 s each on 4 vCPUs, summing to 32 s.", "Its runs, timed or not, include those on the perfect crystal, and the semilocal search for the defect's structures."]}}